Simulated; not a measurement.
{"formula": "AgInTe2", "space_group": "I-42d", "property": "band gap", "method": {"name": "HSE06, without phonons or spin–orbit coupling, but for the values that name the coupling", "program": "dft", "known_error": "In our tests on 80 compounds of Cu or Ag, HSE06 missed the measured gap by 0.35 eV on average, and was usually too narrow."}, "notes": ["The change that spin–orbit coupling makes to the gap is from HSE06 made self-consistent with it."], "values": {"band_gap_eV": 0.99, "gap_type": "direct", "valence_top_at": "Γ", "conduction_bottom_at": "Γ", "least_direct_gap_eV": 0.99, "band_gap_with_spin_orbit_eV": 0.76, "least_direct_gap_with_spin_orbit_eV": 0.76}, "measured": ["The measured band gap is 1.04 eV, at an unstated temperature, taken here to be of the form with space group I-42d (quoted by Ghosh et al., arXiv:2401.16805, 2024).", "A measured gap includes the effects of vibrations and of spin–orbit coupling, which usually narrow it, and an optical one is lower again by the exciton's binding. Where the gap is indirect, a value that isn't said to be direct or indirect may be the lowest direct gap.", "Measured: band gap 1.0 eV (bulk).", "Measured: band gap 0.96 eV (chalcopyrite).", "Measured: band gap 0.97 eV (chalcopyrite, 300 K).", "Measured: smallest direct gap 1.12 eV (300 K, absorption)."], "structure": {"cell": {"a": 6.481, "c": 12.74}, "sites": [["Ag", "4a", 0, 0, 0], ["In", "4b", 0, 0, 0.5], ["Te", "8d", 0.2459, 0.25, 0.125]], "relaxed_in": "r²SCAN+rVV10", "starting_structure": "a measured one from the Crystallography Open Database"}, "ground_state": {"method": "r²SCAN+rVV10", "program": "dft", "energy_above_hull_meV_per_atom": 0, "band_gap_eV": 0.56, "band_gap_with_spin_orbit_eV": 0.37, "magnetic_order": "none"}, "run_times": {"this_property": ["HSE06 single point, 3 runs (8 atoms): from 20 s (16 k-points) to 79 s (75 k-points) on 16 vCPUs, summing to 2.6 min.", "HSE06+SOC single point (8 atoms, 16 k-points): 92 s on 16 vCPUs (AMD EPYC).", "Together these used 66 vCPU-minutes."]}}